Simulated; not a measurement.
{"material": "amorphous Nb₆₉Al₃₁ oxide", "family": "optical oxide films and glasses", "design": {"base": "Nb", "second": "Al", "second_percent": 31, "third": null, "third_percent": 0, "fourth": null, "fourth_percent": 0}, "nominal_atomic_percent": {"Al": 9.72, "Nb": 21.63, "O": 68.65}, "method": "One cell of this glass, which learned potentials quenched from the melt and DFT then relaxed. One cell's values scatter about the glass's. Springs kept the hot anions from pairing. So fast a quench leaves more disorder than a real glass has, and the composition may really crystallise or unmix. VASP then calculated the cells in r²SCAN+rVV10 at one k-point, without spin. A cell counts as relaxed if no force is over 0.15 eV/Å. A learned potential proposes how the ions follow a strain or a field, and directions in which it slides are pinned. That can leave one cell's modulus a fifth too high. The moduli are Voigt's averages, an upper bound. Neighbours are counted within 1.32 times the cation's usual distance to its three nearest anions, and their means are over the cations. The mean bond length averages each kind of bond's median. The formation energy is from the elements' crystals and molecules, whose runs had their own cutoff and k-meshes, with no correction. The electrons' responses are plain r²SCAN's. The spectrum is of independent electrons on a finer mesh, with the empty bands raised by HSE06's shift. Tauc's line is fitted where α is 30,000 to 200,000 per cm, and no gap is given where it ends well below the cells' lowest transitions. The index is at 633 nm, from ε∞ in a finite field, with that spectrum's dispersion.", "check_against_measurements": {"summary": "Against measurements on dense films and bulk glasses of oxides and oxynitrides, this method's mean error, and its root-mean-square error in a change, were: density 1% low and 5% (45 cases); Young's modulus 18% low and 21% (29 cases); index 1% high and 3% (34 cases); dielectric constant κ 3% low and 37% (76 cases); Tauc gap 13% low and 23% (31 cases, and 1 with no value). Over amorphous materials of all sorts, they were 1% high and 2% for 50 bond lengths, and 1% high and 13% for 53 coordination numbers. No formation energy or thermal conductivity was compared.", "properties": {"density": {"bar": "met", "least_change_taken_as_resolved": "12%"}, "Young's modulus": {"bar": "missed, with an error in a change of 21% (23% among films), against a bar of 11% and 64% for predicting no change", "least_change_taken_as_resolved": "26%"}, "refractive index": {"bar": "missed, with an error in a change of 4.1% among films, against a bar of 3.5% and 19% for predicting no change", "least_change_taken_as_resolved": "7%"}, "dielectric constant κ": {"bar": "missed, with an error in a change of 37% (45% among films), against a bar of 15% and 90% for predicting no change", "least_change_taken_as_resolved": "57%"}, "Tauc gap": {"bar": "missed, with an error in a change of 23%, against a bar of 9% and 39% for predicting no change", "least_change_taken_as_resolved": "26%"}, "mean bond length": {"bar": "missed, with an error in a change of 2.7% among films, against a bar of 2% and 22% for predicting no change", "least_change_taken_as_resolved": "4%"}, "mean coordination number": {"bar": "missed, with an error in a change of 13% (15% among films), against a bar of 10% and 69% for predicting no change", "least_change_taken_as_resolved": "17%"}}}, "atoms_in_the_cell": {"Al": 10, "Nb": 22, "O": 70}, "density_g_per_cm3": 3.774, "mean_coordination": 5.062, "mean_bond_length_angstrom": 1.916, "formation_energy_ev_per_atom": -2.906, "static_dielectric_constant": 15.924, "refractive_index": 1.974, "tauc_gap_ev": 4.331, "electronic_dielectric_constant": 3.721, "hse06_gap_between_levels_at_gamma_ev": 4.288, "failures": ["It gave no elastic constants. They came out unstable, which this method's noise can cause."], "structure_from_the_learned_potential": {"cubic_cell_side_angstrom": 11.463, "positions_angstrom": {"Al": [[7.428, 6.805, 7.984], [8.786, 9.459, 3.673], [7.938, 11.242, 6.124], [6.881, 3.949, 9.631], [8.039, 1.448, 9.69], [6.168, 1.338, 7.771], [7.648, 10.527, 0.762], [1.576, 3.67, 1.192], [6.666, 0.483, 3.807], [0.263, 10.68, 4.395]], "Nb": [[1.028, 0.253, 1.415], [0.667, 5.64, 10.416], [2.436, 3.072, 4.39], [8.072, 7.256, 1.802], [3.484, 11.076, 4.876], [8.263, 3.735, 3.451], [0.889, 3.781, 7.86], [3.005, 0.7, 8.4], [4.451, 0.203, 0.507], [3.852, 6.985, 3.093], [1.928, 8.096, 0.749], [4.97, 8.427, 11.298], [7.608, 2.065, 1.1], [7.323, 9.667, 8.933], [3.884, 5.176, 10.063], [9.935, 7.965, 10.185], [10.584, 2.036, 5.733], [6.811, 6.623, 5.009], [10.964, 11.379, 9.834], [3.494, 5.706, 6.461], [4.792, 3.706, 1.529], [4.38, 8.89, 7.685]], "O": [[9.1, 2.721, 1.919], [7.26, 0.345, 2.086], [4.199, 2.958, 3.001], [9.04, 1.116, 6.036], [4.368, 9.628, 5.983], [10.743, 6.624, 9.283], [3.297, 7.453, 7.574], [5.389, 6.255, 6.19], [11.252, 4.264, 9.296], [1.98, 10.12, 4.348], [1.275, 1.997, 0.851], [3.08, 6.61, 4.806], [0.124, 0.48, 5.624], [0.992, 3.136, 5.587], [6.396, 0.607, 6.228], [3.195, 3.972, 0.447], [6.302, 8.256, 7.739], [8.283, 10.102, 7.387], [3.646, 0.425, 10.404], [7.232, 5.432, 8.921], [8.052, 6.766, 6.353], [5.373, 1.812, 0.762], [5.428, 7.594, 3.905], [1.678, 5.304, 7.033], [4.21, 5.04, 8.266], [1.99, 2.344, 8.115], [3.088, 0.447, 6.52], [3.025, 0.06, 1.636], [5.794, 10.236, 0.565], [0.314, 7.557, 11.278], [8.076, 7.779, 3.779], [9.253, 7.248, 0.335], [10.964, 0.068, 0.21], [8.461, 7.892, 8.948], [0.364, 4.733, 0.495], [8.169, 9.634, 10.647], [7.249, 2.203, 3.834], [1.201, 9.728, 1.205], [3.635, 4.03, 5.549], [9.653, 0.989, 9.139], [10.758, 9.545, 9.516], [8.06, 0.595, 11.316], [7.739, 10.651, 4.471], [7.039, 4.896, 4.443], [3.294, 10.22, 8.385], [2.083, 4.544, 9.528], [1.167, 0.282, 9.27], [0.195, 0.358, 2.988], [4.572, 1.648, 8.345], [7.844, 2.933, 10.795], [6.901, 0.149, 8.981], [10.38, 9.657, 4.226], [2.462, 6.406, 10.969], [4.553, 5.508, 2.269], [6.463, 7.468, 0.969], [8.44, 9.371, 1.902], [1.961, 7.113, 2.329], [3.983, 8.292, 1.62], [5.463, 9.37, 9.62], [1.675, 3.895, 2.921], [4.891, 6.819, 10.354], [10.686, 2.869, 7.356], [3.225, 8.973, 10.936], [4.987, 11.401, 3.794], [2.597, 1.268, 4.16], [7.157, 2.585, 8.496], [6.719, 3.729, 1.715], [5.367, 4.117, 10.633], [8.464, 5.531, 2.386], [9.743, 3.394, 4.497]]}}, "structure_relaxed_by_dft": {"cubic_cell_side_angstrom": 11.474, "positions_angstrom": {"Al": [[7.435, 6.811, 7.997], [8.79, 9.464, 3.674], [7.96, 11.252, 6.126], [6.861, 3.949, 9.658], [8.028, 1.458, 9.719], [6.18, 1.334, 7.778], [7.656, 10.541, 0.766], [1.565, 3.679, 1.206], [6.67, 0.478, 3.821], [0.268, 10.686, 4.391]], "Nb": [[1.027, 0.254, 1.424], [0.64, 5.649, 10.422], [2.45, 3.076, 4.396], [8.081, 7.261, 1.804], [3.481, 11.075, 4.875], [8.272, 3.74, 3.458], [0.895, 3.784, 7.867], [3.01, 0.696, 8.404], [4.449, 0.188, 0.509], [3.861, 6.996, 3.097], [1.945, 8.107, 0.734], [4.998, 8.429, 11.306], [7.584, 2.064, 1.127], [7.357, 9.678, 8.944], [3.868, 5.186, 10.075], [9.957, 7.986, 10.203], [10.621, 2.028, 5.74], [6.834, 6.633, 5.02], [10.969, 11.399, 9.825], [3.507, 5.707, 6.467], [4.789, 3.715, 1.525], [4.409, 8.875, 7.678]], "O": [[9.097, 2.726, 1.918], [7.275, 0.334, 2.098], [4.191, 2.966, 3.002], [9.072, 1.102, 6.015], [4.358, 9.632, 5.982], [10.743, 6.64, 9.279], [3.293, 7.461, 7.587], [5.39, 6.288, 6.195], [11.241, 4.276, 9.302], [1.984, 10.125, 4.321], [1.27, 2.001, 0.866], [3.091, 6.611, 4.817], [0.152, 0.471, 5.626], [0.998, 3.136, 5.599], [6.42, 0.617, 6.227], [3.174, 3.989, 0.454], [6.334, 8.272, 7.728], [8.301, 10.104, 7.389], [3.639, 0.466, 10.427], [7.208, 5.434, 8.934], [8.071, 6.762, 6.368], [5.371, 1.803, 0.787], [5.44, 7.593, 3.907], [1.685, 5.302, 7.028], [4.211, 5.038, 8.28], [2.025, 2.376, 8.134], [3.055, 0.404, 6.531], [3.024, 0.056, 1.645], [5.812, 10.248, 0.563], [0.305, 7.578, 11.281], [8.09, 7.785, 3.788], [9.258, 7.266, 0.338], [10.985, 0.063, 0.187], [8.458, 7.887, 8.982], [0.362, 4.746, 0.498], [8.209, 9.664, 10.662], [7.243, 2.201, 3.803], [1.218, 9.748, 1.186], [3.652, 4.025, 5.559], [9.635, 0.987, 9.156], [10.75, 9.565, 9.493], [8.035, 0.605, 11.338], [7.742, 10.651, 4.477], [7.056, 4.897, 4.461], [3.394, 10.244, 8.408], [2.058, 4.581, 9.526], [1.17, 0.285, 9.255], [0.179, 0.358, 2.993], [4.577, 1.639, 8.33], [7.822, 2.936, 10.825], [6.907, 0.145, 8.991], [10.39, 9.665, 4.218], [2.45, 6.436, 10.961], [4.552, 5.516, 2.263], [6.472, 7.479, 0.964], [8.441, 9.379, 1.905], [1.968, 7.135, 2.324], [3.996, 8.28, 1.605], [5.514, 9.357, 9.638], [1.671, 3.902, 2.936], [4.873, 6.829, 10.349], [10.726, 2.809, 7.392], [3.255, 9.028, 10.963], [4.992, 11.406, 3.794], [2.611, 1.27, 4.178], [7.144, 2.587, 8.523], [6.715, 3.749, 1.72], [5.352, 4.119, 10.665], [8.46, 5.536, 2.391], [9.742, 3.382, 4.51]]}}, "run_times": ["melt and quench on the learned potential PET-MAD-S 1.6 (with VASP's single points, to correct its pressure), 6 runs (102 atoms): 6,811 to 16,386 s each on 4 vCPUs (AMD EPYC).", "r²SCAN+rVV10 relaxation in VASP, 6 runs (102 atoms): 382 to 1,905 s each on 16 vCPUs (AMD EPYC, Intel Xeon).", "r²SCAN response to a field in VASP, 4 runs (102 atoms): 2,357 to 4,328 s each on 16 vCPUs (AMD EPYC).", "r²SCAN+rVV10 force constants in VASP, 4 runs (102 atoms): 548 to 1,083 s each on 16 vCPUs (AMD EPYC).", "r²SCAN+rVV10 elastic constants in VASP, 5 runs (102 atoms): 969 to 2,019 s each on 16 vCPUs (AMD EPYC, Intel Xeon).", "HSE06 levels in VASP, 4 runs (102 atoms): 232 to 569 s each on 16 vCPUs (AMD EPYC).", "r²SCAN optical spectrum in VASP, 4 runs (102 atoms): 478 to 1,546 s each on 16 vCPUs (AMD EPYC, Intel Xeon).", "r²SCAN response to a field in VASP (again, by damped steps, as the Born charges had missed their sum rule) (102 atoms): 6,676 s on 16 vCPUs (AMD EPYC).", "r²SCAN+rVV10 elastic constants in VASP, with no result: 1,261 s on 16 vCPUs (AMD EPYC)."]}